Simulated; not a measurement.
{"material": "monolayer GaTe on Ir(100)", "family": "contacts to monolayer semiconductors", "design": {"channel": "GaTe", "contact": "Ir", "face": "(100)"}, "system": "monolayer GaTe on Ir(100)", "channel": "GaTe", "contact": "Ir", "contact_structure": "fcc", "contact_face": "(100)", "method": "One unstrained sheet on a slab of the contact, relaxed in r²SCAN+rVV10 by our DFT code, with 0.1 eV of Gaussian smearing, from a structure that the learned potential PET-MAD had chosen and relaxed. The free sheet's HSE06 band edges, with spin–orbit shifts from r²SCAN in VASP, are placed by the electrostatic potential at the sheet's innermost atoms. The values are the cells' weighted mean.", "check_against_measurements": {"summary": "Against published spectra of 18 monolayers on clean conductors (such as those of Bruix et al.), hole barriers were 0.20 eV off (root mean square, and 0.64 at worst), and the change from one channel to another 0.13 eV off, while three monolayer transistors' electron barriers (Xing et al. and Liu et al.) were 0.16 to 0.63 eV under the calculated ones. The change from one contact to another is much less sure: in those spectra it was 0.23 eV off, no better than predicting no change (0.20), and in devices, mostly of thicker flakes that were calculated as one sheet, it was 0.34 eV off against 0.42, a gain that rests on one laboratory's series, with only 5 of 14 large calculated changes measured at half their size or more. One more measured contact gave no result, as its relaxation didn't settle. A later comparison, with one spectrum each of MoSSe, WSSe, PtTe₂, phosphorene, arsenene and PbI₂ (such as that of Sakano et al.), was worse: their hole barriers were 0.38 eV off (0.73 for phosphorene), and a change of channel 0.41 eV, against 0.73 for predicting none. Beyond those, only the dichalcogenides of Mo and W, PtSe₂, InSe and GaSe were compared. The other properties, the metallic compounds and most of the other contacts weren't.", "properties": {"electron barrier": {"bar": "missed, with an error of 0.23 eV in a change of contact in spectra, against 0.20 for predicting no change, though it met the bar in devices and, over all the spectra, for a change of channel", "least_change_taken_as_resolved": "0.45 eV"}, "hole barrier": {"bar": "missed, with an error of 0.23 eV in a change of contact in spectra, against 0.20 for predicting no change, though it met the bar in devices and, over all the spectra, for a change of channel", "least_change_taken_as_resolved": "0.45 eV"}}, "failed": {"a barrier's change between two contacts, against spectra": "an error in a change of 0.23 eV, against a bar of 0.40 and 0.20 for predicting no change, though it beat that against devices"}}, "limits": "This is an ideal, clean and static contact to an undoped sheet, unlike a metal that is evaporated straight onto one. The free sheet's edges are moved rigidly, which leaves out the contact's screening of the gap and the mixing of their states. Barriers read from transistors can be far lower. Only pure Fe, Co and Ni have spin, and no charge density wave is looked for, though a contact's free top layer can relax into one. The sheet can shift one thin slab's work function by up to about 0.3 eV.", "caution": "Some of these results are doubtful; see the notes after them.", "definitions": "The electron barrier is the sheet's conduction edge less the Fermi level, and the hole barrier the Fermi level less its valence edge. The spacing is between the two facing planes of atoms. The work of separation parts the two without letting either relax.", "free_sheet": {"structure": "GaSe type", "lattice_A": [4.064, 4.064], "ionisation_energy_eV": 5.626, "electron_affinity_eV": 3.504}, "values": {"electron_barrier_eV": 0.904, "hole_barrier_eV": 1.218, "work_function_of_slab_underside_eV": 5.742, "vacuum_level_change_on_adding_sheet_eV": -1.318, "rigid_work_of_separation_J_per_m2": 1.611, "spacing_between_outer_planes_A": 2.378}, "cells": [{"contact_thickness": "5 planes", "contact_strains": [0.0387, -0.0005], "area_A2": 114.42, "weight": 0.5, "values": {"electron_barrier_eV": 0.905, "hole_barrier_eV": 1.218, "work_function_of_slab_underside_eV": 5.762, "vacuum_level_change_on_adding_sheet_eV": -1.337, "rigid_work_of_separation_J_per_m2": 1.595, "spacing_between_outer_planes_A": 2.383}, "largest_force_eV_per_A": 0.019, "structure_from_learned_potential": {"cell_A": [[8.128, 0.0, 0.0], [-0.0, 14.078, 0.0], [0.0, 0.0, 28.985]], "symbols": ["Ga", "Ga", "Te", "Te", "Ga", "Ga", "Te", "Te", "Ga", "Ga", "Te", "Te", "Ga", "Ga", "Te", "Te", "Ga", "Ga", "Te", "Te", "Ga", "Ga", "Te", "Te", "Ga", "Ga", "Te", "Te", "Ga", "Ga", "Te", "Te", "Ir", "Ir", "Ir", "Ir", "Ir", "Ir", "Ir", "Ir", "Ir", "Ir", "Ir", "Ir", "Ir", "Ir", "Ir", "Ir", "Ir", "Ir", "Ir", "Ir", "Ir", "Ir", "Ir", "Ir", "Ir", "Ir", "Ir", "Ir", "Ir", "Ir", "Ir", "Ir", "Ir", "Ir", "Ir", "Ir", "Ir", "Ir", "Ir", "Ir", "Ir", "Ir", "Ir", "Ir", "Ir", "Ir", "Ir", "Ir", "Ir", "Ir", "Ir", "Ir", "Ir", "Ir", "Ir", "Ir", "Ir", "Ir", "Ir", "Ir", "Ir", "Ir", "Ir", "Ir", "Ir", "Ir", "Ir", "Ir", "Ir", "Ir", "Ir", "Ir", "Ir", "Ir", "Ir"], "positions_A": [[8.115, 13.81, 20.448], [8.119, 13.789, 17.968], [8.116, 16.147, 21.792], [8.12, 16.295, 16.988], [12.18, 13.902, 20.581], [12.182, 13.86, 18.126], [12.18, 16.183, 21.978], [12.189, 16.223, 16.742], [10.194, 17.382, 20.665], [10.251, 17.373, 18.229], [10.131, 19.716, 21.967], [10.164, 19.726, 16.982], [8.114, 20.878, 20.651], [8.118, 20.966, 18.21], [8.116, 23.267, 21.846], [8.126, 23.303, 16.928], [14.166, 17.383, 20.666], [14.118, 17.375, 18.232], [14.223, 19.718, 21.966], [14.195, 19.729, 16.989], [12.176, 20.916, 20.736], [12.175, 20.883, 18.309], [12.18, 23.267, 21.985], [12.19, 23.068, 16.759], [10.196, 24.405, 20.595], [10.275, 24.409, 18.135], [10.136, 26.778, 21.815], [10.23, 26.742, 16.715], [14.164, 24.404, 20.596], [14.102, 24.407, 18.137], [14.222, 26.777, 21.815], [14.138, 26.739, 16.719], [5.423, 11.246, 14.442], [5.432, 8.444, 14.438], [5.411, 5.629, 14.469], [5.43, 2.812, 14.436], [5.43, 0.02, 14.439], [2.708, 11.245, 14.442], [2.698, 8.445, 14.438], [2.721, 5.628, 14.468], [2.7, 2.814, 14.436], [2.7, 0.019, 14.438], [0.001, 11.267, 14.412], [0.002, 8.42, 14.458], [0.001, 5.626, 14.422], [0.002, 2.837, 14.474], [0.001, -0.004, 14.404], [6.773, 12.67, 12.627], [6.773, 9.854, 12.627], [6.773, 7.039, 12.627], [6.773, 4.223, 12.627], [6.773, 1.408, 12.627], [4.064, 12.67, 12.627], [4.064, 9.854, 12.627], [4.064, 7.039, 12.627], [4.064, 4.223, 12.627], [4.064, 1.408, 12.627], [1.355, 12.67, 12.627], [1.355, 9.854, 12.627], [1.355, 7.039, 12.627], [1.355, 4.223, 12.627], [1.355, 1.408, 12.627], [0.0, 0.0, 10.71], [0.0, 11.262, 10.71], [0.0, 8.446, 10.71], [0.0, 5.631, 10.71], [0.0, 2.816, 10.71], [5.418, 0.0, 10.71], [5.418, 11.262, 10.71], [5.418, 8.446, 10.71], [5.418, 5.631, 10.71], [5.418, 2.816, 10.71], [2.709, 0.0, 10.71], [2.709, 11.262, 10.71], [2.709, 8.446, 10.71], [2.709, 5.631, 10.71], [2.709, 2.816, 10.71], [1.355, 1.408, 8.784], [1.355, 12.67, 8.784], [1.355, 9.854, 8.784], [1.355, 7.039, 8.784], [1.355, 4.223, 8.784], [6.773, 1.408, 8.784], [6.773, 12.67, 8.784], [6.773, 9.854, 8.784], [6.773, 7.039, 8.784], [6.773, 4.223, 8.784], [4.064, 1.408, 8.784], [4.064, 12.67, 8.784], [4.064, 9.854, 8.784], [4.064, 7.039, 8.784], [4.064, 4.223, 8.784], [2.709, 2.816, 7.0], [2.709, 0.0, 7.0], [2.709, 11.262, 7.0], [2.709, 8.446, 7.0], [2.709, 5.631, 7.0], [0.0, 2.816, 7.0], [0.0, 0.0, 7.0], [0.0, 11.262, 7.0], [0.0, 8.446, 7.0], [0.0, 5.631, 7.0], [5.418, 2.816, 7.0], [5.418, 0.0, 7.0], [5.418, 11.262, 7.0], [5.418, 8.446, 7.0], [5.418, 5.631, 7.0]]}, "structure_after_dft": {"cell_A": [[8.128, 0.0, 0.0], [-0.0, 14.078, 0.0], [0.0, 0.0, 28.985]], "symbols": ["Ga", "Ga", "Te", "Te", "Ga", "Ga", "Te", "Te", "Ga", "Ga", "Te", "Te", "Ga", "Ga", "Te", "Te", "Ga", "Ga", "Te", "Te", "Ga", "Ga", "Te", "Te", "Ga", "Ga", "Te", "Te", "Ga", "Ga", "Te", "Te", "Ir", "Ir", "Ir", "Ir", "Ir", "Ir", "Ir", "Ir", "Ir", "Ir", "Ir", "Ir", "Ir", "Ir", "Ir", "Ir", "Ir", "Ir", "Ir", "Ir", "Ir", "Ir", "Ir", "Ir", "Ir", "Ir", "Ir", "Ir", "Ir", "Ir", "Ir", "Ir", "Ir", "Ir", "Ir", "Ir", "Ir", "Ir", "Ir", "Ir", "Ir", "Ir", "Ir", "Ir", "Ir", "Ir", "Ir", "Ir", "Ir", "Ir", "Ir", "Ir", "Ir", "Ir", "Ir", "Ir", "Ir", "Ir", "Ir", "Ir", "Ir", "Ir", "Ir", "Ir", "Ir", "Ir", "Ir", "Ir", "Ir", "Ir", "Ir", "Ir", "Ir", "Ir", "Ir"], "positions_A": [[8.118, 13.805, 20.45], [8.117, 13.815, 17.962], [8.118, 16.142, 21.768], [8.121, 16.317, 16.968], [12.18, 13.878, 20.534], [12.176, 13.833, 18.068], [12.181, 16.168, 21.909], [12.185, 16.213, 16.694], [10.186, 17.378, 20.633], [10.266, 17.392, 18.19], [10.147, 19.708, 21.921], [10.16, 19.751, 16.951], [8.118, 20.867, 20.645], [8.118, 20.986, 18.194], [8.118, 23.236, 21.863], [8.121, 23.309, 16.896], [14.178, 17.377, 20.633], [14.103, 17.391, 18.19], [14.215, 19.708, 21.919], [14.199, 19.752, 16.957], [12.18, 20.91, 20.68], [12.178, 20.964, 18.24], [12.181, 23.247, 21.948], [12.185, 23.152, 16.691], [10.177, 24.367, 20.59], [10.256, 24.432, 18.122], [10.141, 26.757, 21.775], [10.19, 26.749, 16.655], [14.186, 24.366, 20.59], [14.113, 24.431, 18.122], [14.22, 26.757, 21.773], [14.167, 26.751, 16.662], [5.419, 11.257, 14.424], [5.436, 8.438, 14.422], [5.42, 5.626, 14.448], [5.434, 2.817, 14.42], [5.427, 0.019, 14.423], [2.71, 11.257, 14.424], [2.691, 8.438, 14.422], [2.71, 5.626, 14.447], [2.693, 2.817, 14.42], [2.702, 0.019, 14.423], [-0.0, 11.268, 14.415], [0.0, 8.433, 14.445], [0.0, 5.623, 14.402], [-0.0, 2.825, 14.459], [-0.0, -0.001, 14.391], [6.773, 12.67, 12.627], [6.773, 9.854, 12.627], [6.773, 7.039, 12.627], [6.773, 4.223, 12.627], [6.773, 1.408, 12.627], [4.064, 12.67, 12.627], [4.064, 9.854, 12.627], [4.064, 7.039, 12.627], [4.064, 4.223, 12.627], [4.064, 1.408, 12.627], [1.355, 12.67, 12.627], [1.355, 9.854, 12.627], [1.355, 7.039, 12.627], [1.355, 4.223, 12.627], [1.355, 1.408, 12.627], [0.0, 0.0, 10.725], [0.0, 11.262, 10.725], [0.0, 8.446, 10.725], [0.0, 5.631, 10.725], [0.0, 2.816, 10.725], [5.418, 0.0, 10.725], [5.418, 11.262, 10.725], [5.418, 8.446, 10.725], [5.418, 5.631, 10.725], [5.418, 2.816, 10.725], [2.709, 0.0, 10.725], [2.709, 11.262, 10.725], [2.709, 8.446, 10.725], [2.709, 5.631, 10.725], [2.709, 2.816, 10.725], [1.355, 1.408, 8.8], [1.355, 12.67, 8.8], [1.355, 9.854, 8.8], [1.355, 7.039, 8.8], [1.355, 4.223, 8.8], [6.773, 1.408, 8.8], [6.773, 12.67, 8.8], [6.773, 9.854, 8.8], [6.773, 7.039, 8.8], [6.773, 4.223, 8.8], [4.064, 1.408, 8.8], [4.064, 12.67, 8.8], [4.064, 9.854, 8.8], [4.064, 7.039, 8.8], [4.064, 4.223, 8.8], [2.709, 2.816, 7.037], [2.709, 0.0, 7.037], [2.709, 11.262, 7.037], [2.709, 8.446, 7.037], [2.709, 5.631, 7.037], [0.0, 2.816, 7.037], [0.0, 0.0, 7.037], [0.0, 11.262, 7.037], [0.0, 8.446, 7.037], [0.0, 5.631, 7.037], [5.418, 2.816, 7.037], [5.418, 0.0, 7.037], [5.418, 11.262, 7.037], [5.418, 8.446, 7.037], [5.418, 5.631, 7.037]]}}, {"contact_thickness": "6 planes", "contact_strains": [0.0387, -0.0005], "area_A2": 114.42, "weight": 0.5, "values": {"electron_barrier_eV": 0.904, "hole_barrier_eV": 1.219, "work_function_of_slab_underside_eV": 5.722, "vacuum_level_change_on_adding_sheet_eV": -1.299, "rigid_work_of_separation_J_per_m2": 1.627, "spacing_between_outer_planes_A": 2.374}, "largest_force_eV_per_A": 0.023, "structure_from_learned_potential": {"cell_A": [[8.128, 0.0, 0.0], [-0.0, 14.078, 0.0], [0.0, 0.0, 30.884]], "symbols": ["Ga", "Ga", "Te", "Te", "Ga", "Ga", "Te", "Te", "Ga", "Ga", "Te", "Te", "Ga", "Ga", "Te", "Te", "Ga", "Ga", "Te", "Te", "Ga", "Ga", "Te", "Te", "Ga", "Ga", "Te", "Te", "Ga", "Ga", "Te", "Te", "Ir", "Ir", "Ir", "Ir", "Ir", "Ir", "Ir", "Ir", "Ir", "Ir", "Ir", "Ir", "Ir", "Ir", "Ir", "Ir", "Ir", "Ir", "Ir", "Ir", "Ir", "Ir", "Ir", "Ir", "Ir", "Ir", "Ir", "Ir", "Ir", "Ir", "Ir", "Ir", "Ir", "Ir", "Ir", "Ir", "Ir", "Ir", "Ir", "Ir", "Ir", "Ir", "Ir", "Ir", "Ir", "Ir", "Ir", "Ir", "Ir", "Ir", "Ir", "Ir", "Ir", "Ir", "Ir", "Ir", "Ir", "Ir", "Ir", "Ir", "Ir", "Ir", "Ir", "Ir", "Ir", "Ir", "Ir", "Ir", "Ir", "Ir", "Ir", "Ir", "Ir", "Ir", "Ir", "Ir", "Ir", "Ir", "Ir", "Ir", "Ir", "Ir", "Ir", "Ir", "Ir", "Ir", "Ir", "Ir", "Ir", "Ir"], "positions_A": [[0.617, 0.493, 22.576], [0.57, 0.481, 20.142], [0.666, 2.83, 23.874], [0.642, 2.836, 18.898], [4.768, 0.492, 22.574], [4.826, 0.479, 20.138], [4.708, 2.83, 23.87], [4.742, 2.832, 18.886], [2.685, 3.99, 22.558], [2.696, 4.073, 20.116], [2.694, 6.379, 23.754], [2.703, 6.411, 18.833], [0.618, 7.518, 22.5], [0.552, 7.517, 20.042], [0.665, 9.891, 23.718], [0.568, 9.848, 18.627], [6.752, 4.03, 22.636], [6.75, 3.997, 20.21], [6.757, 6.382, 23.883], [6.769, 6.18, 18.66], [4.77, 7.518, 22.496], [4.853, 7.519, 20.036], [4.702, 9.89, 23.717], [4.793, 9.85, 18.614], [2.683, 11.003, 22.348], [2.682, 10.97, 19.869], [2.692, 13.333, 23.706], [2.697, 13.477, 18.893], [6.747, 11.091, 22.486], [6.738, 11.047, 20.032], [6.756, 13.371, 23.884], [6.766, 13.41, 18.649], [5.409, 11.281, 16.343], [5.417, 8.43, 16.346], [5.407, 5.63, 16.343], [5.429, 2.812, 16.373], [5.409, -0.003, 16.342], [2.709, 11.258, 16.309], [2.71, 8.452, 16.317], [2.711, 5.606, 16.363], [2.71, 2.81, 16.327], [2.71, 0.021, 16.379], [0.012, 11.282, 16.344], [0.005, 8.432, 16.348], [0.013, 5.629, 16.343], [-0.007, 2.813, 16.374], [0.009, -0.004, 16.341], [6.773, 12.67, 14.529], [6.773, 9.854, 14.529], [6.773, 7.039, 14.529], [6.773, 4.223, 14.529], [6.773, 1.408, 14.529], [4.064, 12.67, 14.529], [4.064, 9.854, 14.529], [4.064, 7.039, 14.529], [4.064, 4.223, 14.529], [4.064, 1.408, 14.529], [1.355, 12.67, 14.529], [1.355, 9.854, 14.529], [1.355, 7.039, 14.529], [1.355, 4.223, 14.529], [1.355, 1.408, 14.529], [0.0, 0.0, 12.626], [0.0, 11.262, 12.626], [0.0, 8.446, 12.626], [0.0, 5.631, 12.626], [0.0, 2.816, 12.626], [5.418, 0.0, 12.626], [5.418, 11.262, 12.626], [5.418, 8.446, 12.626], [5.418, 5.631, 12.626], [5.418, 2.816, 12.626], [2.709, 0.0, 12.626], [2.709, 11.262, 12.626], [2.709, 8.446, 12.626], [2.709, 5.631, 12.626], [2.709, 2.816, 12.626], [1.355, 1.408, 10.696], [1.355, 12.67, 10.696], [1.355, 9.854, 10.696], [1.355, 7.039, 10.696], [1.355, 4.223, 10.696], [6.773, 1.408, 10.696], [6.773, 12.67, 10.696], [6.773, 9.854, 10.696], [6.773, 7.039, 10.696], [6.773, 4.223, 10.696], [4.064, 1.408, 10.696], [4.064, 12.67, 10.696], [4.064, 9.854, 10.696], [4.064, 7.039, 10.696], [4.064, 4.223, 10.696], [2.709, 2.816, 8.787], [2.709, 0.0, 8.787], [2.709, 11.262, 8.787], [2.709, 8.446, 8.787], [2.709, 5.631, 8.787], [0.0, 2.816, 8.787], [0.0, 0.0, 8.787], [0.0, 11.262, 8.787], [0.0, 8.446, 8.787], [0.0, 5.631, 8.787], [5.418, 2.816, 8.787], [5.418, 0.0, 8.787], [5.418, 11.262, 8.787], [5.418, 8.446, 8.787], [5.418, 5.631, 8.787], [4.064, 4.223, 7.0], [4.064, 1.408, 7.0], [4.064, 12.67, 7.0], [4.064, 9.854, 7.0], [4.064, 7.039, 7.0], [1.355, 4.223, 7.0], [1.355, 1.408, 7.0], [1.355, 12.67, 7.0], [1.355, 9.854, 7.0], [1.355, 7.039, 7.0], [6.773, 4.223, 7.0], [6.773, 1.408, 7.0], [6.773, 12.67, 7.0], [6.773, 9.854, 7.0], [6.773, 7.039, 7.0]]}, "structure_after_dft": {"cell_A": [[8.128, 0.0, 0.0], [-0.0, 14.078, 0.0], [0.0, 0.0, 30.884]], "symbols": ["Ga", "Ga", "Te", "Te", "Ga", "Ga", "Te", "Te", "Ga", "Ga", "Te", "Te", "Ga", "Ga", "Te", "Te", "Ga", "Ga", "Te", "Te", "Ga", "Ga", "Te", "Te", "Ga", "Ga", "Te", "Te", "Ga", "Ga", "Te", "Te", "Ir", "Ir", "Ir", "Ir", "Ir", "Ir", "Ir", "Ir", "Ir", "Ir", "Ir", "Ir", "Ir", "Ir", "Ir", "Ir", "Ir", "Ir", "Ir", "Ir", "Ir", "Ir", "Ir", "Ir", "Ir", "Ir", "Ir", "Ir", "Ir", "Ir", "Ir", "Ir", "Ir", "Ir", "Ir", "Ir", "Ir", "Ir", "Ir", "Ir", "Ir", "Ir", "Ir", "Ir", "Ir", "Ir", "Ir", "Ir", "Ir", "Ir", "Ir", "Ir", "Ir", "Ir", "Ir", "Ir", "Ir", "Ir", "Ir", "Ir", "Ir", "Ir", "Ir", "Ir", "Ir", "Ir", "Ir", "Ir", "Ir", "Ir", "Ir", "Ir", "Ir", "Ir", "Ir", "Ir", "Ir", "Ir", "Ir", "Ir", "Ir", "Ir", "Ir", "Ir", "Ir", "Ir", "Ir", "Ir", "Ir", "Ir"], "positions_A": [[0.617, 0.481, 22.524], [0.543, 0.5, 20.081], [0.655, 2.813, 23.81], [0.632, 2.86, 18.852], [4.755, 0.485, 22.523], [4.84, 0.501, 20.081], [4.708, 2.813, 23.815], [4.728, 2.856, 18.839], [2.684, 3.971, 22.53], [2.685, 4.094, 20.078], [2.686, 6.344, 23.743], [2.692, 6.416, 18.782], [0.625, 7.466, 22.468], [0.553, 7.534, 20.002], [0.661, 9.863, 23.643], [0.592, 9.863, 18.555], [6.744, 4.012, 22.577], [6.739, 4.062, 20.139], [6.75, 6.354, 23.834], [6.756, 6.244, 18.583], [4.748, 7.469, 22.468], [4.831, 7.538, 20.001], [4.706, 9.862, 23.649], [4.75, 9.858, 18.533], [2.686, 10.989, 22.319], [2.678, 11.008, 19.83], [2.686, 13.32, 23.649], [2.691, 13.515, 18.858], [6.745, 11.067, 22.416], [6.728, 11.021, 19.954], [6.749, 13.35, 23.8], [6.756, 13.401, 18.582], [5.409, 11.279, 16.321], [5.417, 8.441, 16.323], [5.399, 5.626, 16.322], [5.418, 2.811, 16.345], [5.4, -0.002, 16.322], [2.708, 11.259, 16.291], [2.709, 8.451, 16.314], [2.708, 5.619, 16.337], [2.709, 2.807, 16.302], [2.708, 0.005, 16.353], [0.011, 11.279, 16.322], [0.003, 8.441, 16.324], [0.018, 5.626, 16.323], [0.002, 2.811, 16.348], [0.017, -0.002, 16.321], [6.773, 12.67, 14.523], [6.773, 9.854, 14.523], [6.773, 7.039, 14.523], [6.773, 4.223, 14.523], [6.773, 1.408, 14.523], [4.064, 12.67, 14.523], [4.064, 9.854, 14.523], [4.064, 7.039, 14.523], [4.064, 4.223, 14.523], [4.064, 1.408, 14.523], [1.355, 12.67, 14.523], [1.355, 9.854, 14.523], [1.355, 7.039, 14.523], [1.355, 4.223, 14.523], [1.355, 1.408, 14.523], [0.0, 0.0, 12.624], [0.0, 11.262, 12.624], [0.0, 8.446, 12.624], [0.0, 5.631, 12.624], [0.0, 2.816, 12.624], [5.418, 0.0, 12.624], [5.418, 11.262, 12.624], [5.418, 8.446, 12.624], [5.418, 5.631, 12.624], [5.418, 2.816, 12.624], [2.709, 0.0, 12.624], [2.709, 11.262, 12.624], [2.709, 8.446, 12.624], [2.709, 5.631, 12.624], [2.709, 2.816, 12.624], [1.355, 1.408, 10.729], [1.355, 12.67, 10.729], [1.355, 9.854, 10.729], [1.355, 7.039, 10.729], [1.355, 4.223, 10.729], [6.773, 1.408, 10.729], [6.773, 12.67, 10.729], [6.773, 9.854, 10.729], [6.773, 7.039, 10.729], [6.773, 4.223, 10.729], [4.064, 1.408, 10.729], [4.064, 12.67, 10.729], [4.064, 9.854, 10.729], [4.064, 7.039, 10.729], [4.064, 4.223, 10.729], [2.709, 2.816, 8.823], [2.709, 0.0, 8.823], [2.709, 11.262, 8.823], [2.709, 8.446, 8.823], [2.709, 5.631, 8.823], [0.0, 2.816, 8.823], [0.0, 0.0, 8.823], [0.0, 11.262, 8.823], [0.0, 8.446, 8.823], [0.0, 5.631, 8.823], [5.418, 2.816, 8.823], [5.418, 0.0, 8.823], [5.418, 11.262, 8.823], [5.418, 8.446, 8.823], [5.418, 5.631, 8.823], [4.064, 4.223, 7.053], [4.064, 1.408, 7.053], [4.064, 12.67, 7.053], [4.064, 9.854, 7.053], [4.064, 7.039, 7.053], [1.355, 4.223, 7.053], [1.355, 1.408, 7.053], [1.355, 12.67, 7.053], [1.355, 9.854, 7.053], [1.355, 7.039, 7.053], [6.773, 4.223, 7.053], [6.773, 1.408, 7.053], [6.773, 12.67, 7.053], [6.773, 9.854, 7.053], [6.773, 7.039, 7.053]]}}], "notes_on_the_results": {"notes": ["the sheet is chemically bound, by over 1 J/m², so mixed states may lie in its gap, and the barriers only say where the free sheet's edges would lie"]}, "run_times": ["starting structure from the learned potential PET-MAD, 2 runs (107 to 122 atoms): 75 to 83 s each on 16 vCPUs (Intel Xeon).", "r²SCAN+rVV10 relaxation in our DFT code, 2 runs (107 to 122 atoms): 281 to 535 s each on 60 vCPUs (AMD EPYC).", "r²SCAN+rVV10 single point in our DFT code, 2 runs (107 to 122 atoms): 196 to 632 s each on 60 vCPUs (AMD EPYC, Intel Xeon).", "r²SCAN+rVV10 single points on the whole and its two parts in our DFT code, 2 runs (107 to 122 atoms): 175 to 622 s each on 60 vCPUs (AMD EPYC, Intel Xeon)."]}